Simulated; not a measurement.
{"formula": "Ba3SeS2", "space_group": "P-3m1", "property": "relaxed structure and formation energy", "method": {"name": "r²SCAN+rVV10", "program": "dft", "known_error": "On compounds with a large volume per atom in our tests, it missed measured formation enthalpies by 0.06 eV per atom and volumes by 1.7% on average. Its competing phases and elements may have used any of our builds. Put on one zero, their energies agreed within 0.13 meV per atom in nine of ten, but about one magnetic run in fifty ended in another state."}, "notes": ["A learned potential took the relaxation's first steps, and DFT finished it. No distortion of lower symmetry was looked for, except any that an order of spins or orbitals brings, so the crystal may be unstable against one.", "The hull is built from a list of measured and predicted phases of these elements, in the same method. Most of those were relaxed by a learned potential and then loosely by DFT, which in a few left the potential's cell as it was.", "A label such as Ba1 counts that element's sites, in the structure's order.", "The formation energy is relative to bcc Ba, trigonal Se and orthorhombic S₈.", "Our list of phases has no other structure of this formula, so none was compared.", "The gap in r²SCAN+rVV10 is typically 20 to 30% too narrow, by our tests."], "values": {"formation_energy_eV_per_atom": -2.427, "energy_above_hull_meV_per_atom": 4, "cohesive_energy_eV_per_atom": 5.02, "band_gap_eV": 2.37, "gap_is_direct": false, "least_direct_gap_eV": 2.53, "density_g_per_cm3": 4.55, "volume_Å3_per_atom": 33.75, "magnetic_order": "none", "dimensions_of_bonding": 3, "is_polar": false, "nearest_neighbours_Å": {"Ba–S": 3.21, "Ba–Se": 3.28}, "neighbours": {"Ba1": "6 S at 3.21 Å [BaS₆ octahedron]", "Ba2": "3 S at 3.21 Å and 3 Se at 3.28 Å [BaS₃Se₃ octahedron]", "Se": "6 Ba at 3.28 Å", "S": "6 Ba at 3.21 Å"}, "lowest_mixture_of_other_formulas": [{"formula": "BaS", "space_group": "Fm-3m", "share_of_atoms": 0.667, "formation_energy_eV_per_atom": -2.448, "structure_is_from": "the Materials Project"}, {"formula": "BaSe", "space_group": "Fm-3m", "share_of_atoms": 0.333, "formation_energy_eV_per_atom": -2.395, "structure_is_from": "the Materials Project"}], "energy_above_that_mixture_meV_per_atom": 4}, "structure": {"cell": {"a": 4.569, "c": 11.198}, "sites": [["Ba", "1a", 0, 0, 0], ["Ba", "2d", "1/3", "2/3", 0.3261], ["Se", "1b", 0, 0, 0.5], ["S", "2d", "1/3", "2/3", 0.8369]], "relaxed_in": "r²SCAN+rVV10", "before_relaxation": {"source": "a calculated one from the Open Quantum Materials Database", "space_group": "P-3m1", "cell": {"a": 4.611, "c": 11.314}, "sites": [["Ba", "1a", 0, 0, 0], ["Ba", "2d", "1/3", "2/3", 0.3258], ["Se", "1b", 0, 0, 0.5], ["S", "2d", "1/3", "2/3", 0.8373]]}}, "notes_on_the_results": {"notes": ["Through its 6 S, Ba1 shares edges with 12 Ba, and corners with 6 Ba (Ba–S–Ba 180°). Through its 3 Se and 3 S, Ba2 shares edges with 12 Ba, and corners with 6 Ba (Ba–S/Se–Ba 180°).", "The relaxed crystal is itself among the listed phases, one from OQMD.", "No moments survive from a start with parallel spins.", "The band gap is indirect, from Γ to M. The least direct gap lies at M."]}, "run_times": {"relaxation_and_ground_state": ["The learned potential PET-MAD, first guess at the structure, which DFT may not use (6 atoms): 15 s on 4 vCPUs (AMD EPYC).", "r²SCAN+rVV10 single point, 2 runs (6 atoms): 10 s (50 k-points, spin-polarised) and 10 s (243 k-points) on 4 vCPUs (AMD EPYC).", "r²SCAN+rVV10 relaxation (6 atoms, 50 k-points, 5 steps): 12 s on 4 vCPUs (AMD EPYC).", "r²SCAN+rVV10 single point with band energies, 2 runs (6 atoms, 50 k-points): 7 s (bands at 20 k-points) and 9 s (bands at 52 k-points) on 4 vCPUs (AMD EPYC).", "Together these used 4.2 vCPU-minutes."]}}